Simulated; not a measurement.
{"formula": "RbCaYCl6", "space_group": "P-31c", "property": "relaxed structure and formation energy", "method": {"name": "r²SCAN+rVV10", "program": "dft"}, "notes": ["A learned potential took the relaxation's first steps, and DFT finished it. No distortion of lower symmetry was looked for, except any that an order of spins or orbitals brings, so the crystal may be unstable against one.", "The hull is built from a list of measured and predicted phases of these elements, in the same method. Most of those were relaxed by a learned potential and then loosely by DFT, which in a few left the potential's cell as it was.", "In our tests the cohesive energies of 22 transition metals missed by 0.4 eV per atom on average, and a compound carries its elements' errors in proportion.", "The formation energy is relative to bcc Rb, fcc Ca, hcp Y (ferromagnetic in r²SCAN+rVV10, unlike the real metal; the moments lower that metal by about 40 meV per Y atom) and Cl₂ molecules.", "Our list of phases has no other structure of this formula, so none was compared.", "The gap of a halide in r²SCAN+rVV10 is typically 25 to 35% too narrow, by our tests."], "structure": {"cell": {"a": 7.05, "c": 13.527}, "sites": [["Rb", "2b", 0, 0, 0], ["Ca", "2c", "1/3", "2/3", 0.25], ["Y", "2d", "2/3", "1/3", 0.25], ["Cl", "12i", 0.0091, 0.3808, 0.6378]], "relaxed_in": "r²SCAN+rVV10", "before_relaxation": {"source": "a calculated one from the Alexandria database", "space_group": "P-31c", "cell": {"a": 7.138, "c": 14.273}, "sites": [["Rb", "2b", 0, 0, 0], ["Ca", "2c", "1/3", "2/3", 0.25], ["Y", "2d", "2/3", "1/3", 0.25], ["Cl", "12i", 0.0101, 0.3795, 0.6437]]}}, "values": {"formation_energy_eV_per_atom": -2.663, "energy_above_hull_meV_per_atom": 25, "cohesive_energy_eV_per_atom": 4.36, "band_gap_eV": 5.92, "gap_is_direct": false, "least_direct_gap_eV": 5.94, "density_g_per_cm3": 2.44, "volume_Å3_per_atom": 32.35, "magnetic_order": "none", "dimensions_of_bonding": 3, "is_polar": false, "nearest_neighbours_Å": {"Y–Cl": 2.64, "Ca–Cl": 2.73, "Rb–Cl": 3.24}, "neighbours": {"Rb": "6 Cl at 3.24 Å [RbCl₆ octahedron]", "Ca": "6 Cl at 2.73 Å [CaCl₆ octahedron, angles 80 to 97°]", "Y": "6 Cl at 2.64 Å [YCl₆ octahedron, angles 83 to 97°]", "Cl": "1 Y at 2.64 Å, 1 Ca at 2.73 Å and 1 Rb at 3.24 Å"}, "lowest_mixture_of_other_formulas": [{"formula": "RbY2Cl7", "space_group": "Pnma", "share_of_atoms": 0.37, "formation_energy_eV_per_atom": -2.672, "structure_is_from": "the Materials Project"}, {"formula": "CaCl2", "space_group": "Pbca", "share_of_atoms": 0.333, "formation_energy_eV_per_atom": -2.808, "structure_is_by_analogy": true}, {"formula": "Rb2YCl5", "space_group": "Pnma", "share_of_atoms": 0.296, "formation_energy_eV_per_atom": -2.575, "structure_is_from": "Alexandria"}], "energy_above_that_mixture_meV_per_atom": 25}, "notes_on_the_results": {"notes": ["Through its 6 Cl, Ca shares edges with 3 Y. Through its 6 Cl, Y shares edges with 3 Ca. That count leaves out Rb.", "The CaCl₂ in the mixture lies 10 meV per atom below a measured form, which is in space group Pnnm (COD 1011280).", "The relaxed crystal is itself among the listed phases, one from Alexandria.", "No moments survive from a start with parallel spins.", "The band gap is indirect, from a point near k = (0.33, 0, 0) to M. At their nearest, the two edges' k-points lie 0.17 Å⁻¹ apart. The least direct gap lies at a point near k = (0.43, 0, 0). Here k is in the reciprocal axes of the conventional cell."], "on_the_method": {"known_error": "On compounds with a large volume per atom in our tests, it missed measured formation enthalpies by 0.06 eV per atom and volumes by 1.7% on average. Its competing phases and elements may have used any of our builds. Put on one zero, their energies agreed within 0.13 meV per atom in nine of ten, but about one magnetic run in fifty ended in another state."}}, "run_times": {"relaxation_and_ground_state": ["The learned potential PET-MAD, first guess at the structure, which DFT may not use (18 atoms): 14 s on 4 vCPUs (AMD EPYC).", "r²SCAN+rVV10 single point, 2 runs (18 atoms): 9 s (32 k-points, spin-polarised) and 13 s (75 k-points) on 16 vCPUs (Intel Xeon).", "r²SCAN+rVV10 relaxation (18 atoms, 32 k-points, 7 steps): 33 s on 16 vCPUs (Intel Xeon).", "r²SCAN+rVV10 single point with band energies, 3 runs (18 atoms, 32 k-points): from 12 s (bands at 18 k-points) to 16 s (bands at 30 k-points) on 16 vCPUs (Intel Xeon), summing to 42 s.", "Together these used 27 vCPU-minutes."]}}